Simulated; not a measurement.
{"formula": "CoRhPt2", "space_group": "P4mm", "property": "orbital make-up of the electronic states", "method": {"name": "r²SCAN, with Löwdin's projections of the states", "program": "our DFT code", "known_error": "In our tests on 61 crystals, our DFT code and VASP agreed within 0.05 eV on a centre and 1 point on a share nine times in ten, but another choice of orbitals often changes a share by 10 to 60% of itself, and typically moves a centre by 0.1 eV, or by 0.3 for an early metal's d and 0.7 for a metal's p."}, "notes": ["Our DFT code projects the states on free atoms' orbitals, made orthogonal by Löwdin's method, and our own script averages over energy, so counts and shares are approximate.", "A shell's centre is the mean energy of the middle 80% of its filled states, over all its element's atoms, and its marks are the means around their 10% and 90% points. Its count includes its share of the bonds, so a formally empty shell has one too.", "Energies are from the Fermi level, and states are counted down to −12 eV. A shell may have gaps between its marks, so its centre is a mean and needn't be a level. Weight in a distant band can pull a mark far out, and the centre too.", "Densities of states are of both spins, and are converged to about 5%, except beside narrow peaks and in dips. Those at the Fermi level are averaged over about 0.1 eV, so beside a steep edge they take in its tail.", "The rest of the states lies in shells that aren't named, such as most elements' outer s, or in no orbital, as between the atoms. Most metals' empty p shells aren't projected on, so their neighbours' counts and shares take in part of that weight.", "These states are calculated without spin–orbit coupling, which would split Pt 5d.", "The remaining notes are on the crystal's structure and ground state.", "r²SCAN puts the magnetic metals Cr, Fe and Co too low in energy beside many of their compounds, so one that has been made can seem unstable, most of all where that element is among its competing phases.", "The magnetic orders were compared without spin–orbit coupling, which is strong on Rh, and can change which is lowest.", "r²SCAN can give a metal moments that are too large, or that the real one lacks, and can choose the wrong order."], "structure": {"cell": {"a": 2.721, "c": 7.566}, "sites": [["Co", "1a", 0, 0, 0], ["Rh", "1b", 0.5, 0.5, 0.2234], ["Pt", "1a", 0, 0, 0.4881], ["Pt", "1b", 0.5, 0.5, 0.7645]], "relaxed_in": "r²SCAN", "starting_structure": "a calculated one from the Alexandria database"}, "values": {"filled_shells": {"Co 3d": {"electrons_per_atom": 7.6, "centre_eV": -3.03, "lower_mark_eV": -5.2, "upper_mark_eV": -0.7}, "Rh 4d": {"electrons_per_atom": 8.2, "centre_eV": -2.86, "lower_mark_eV": -5.4, "upper_mark_eV": -0.6}, "Pt 5d": {"electrons_per_atom": 9.0, "centre_eV": -3.47, "lower_mark_eV": -6.1, "upper_mark_eV": -0.8}}, "states_at_the_fermi_level_per_eV_per_atom": 0.84, "mean_states_per_eV_per_atom_in_ranges_from_the_fermi_level": {"−1.5 to 0 eV": 1.3, "−0.3 to 0 eV": 1.1, "0 to 0.3 eV": 0.72, "0 to 1.5 eV": 0.85}, "shares_at_the_fermi_level_percent": {"Pt 5d": 37, "Rh 4d": 28, "Co 3d": 27, "the rest": 9}, "states_at_the_fermi_level_per_eV_per_atom_of_its_element": {"Co 3d": 0.9, "Rh 4d": 0.93, "Pt 5d": 0.62}}, "ground_state": {"method": "r²SCAN", "program": "our DFT code", "energy_above_hull_meV_per_atom": 52, "magnetic_order": "ferromagnetic"}, "notes_on_the_results": {"notes": ["Within 1.5 eV of the Fermi level the density of states, per eV and atom and averaged over about 0.1 eV, is highest (1.45) at −0.35 eV. Within 1.5 eV of the Fermi level it is lowest (0.33) at the upper end of that range."]}, "run_times": {"this_property": ["Our DFT code, r²SCAN single point with density of states (4 atoms, 845 k-points, 5,184-point k-mesh for the density of states, spin-polarised): 3.0 min on 4 vCPUs (Intel Xeon)."]}}